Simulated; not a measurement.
{"formula": "MgZn7Se8", "space_group": "F-43m", "property": "a dopant's or impurity's charge states, levels and formation energy", "of": {"defect": "P on Se's site", "site": ["Se", "16e", 0.128, 0.128, 0.128]}, "series": ["Guests on Se's site in MgZn7Se8 (F-43m)", "P on Se's site in different crystals"], "results": {"r²SCAN": {"method": {"name": "r²SCAN supercell at one k-point, searched from several starting structures in PBEsol, corrected for its size, and set against HSE06's band edges, with the energies of the states that are stable or nearly so from a larger supercell of 128 atoms", "program": "VASP 6.6.1 for the supercells and the alignment of the band edges, and our DFT code for the host's permittivities, gap in HSE06 and competing phases, with our own scripts for the search, the relaxations and the size correction", "known_error": "As it's run here, 23 levels of single acceptors were 0.20 eV from measured ones on average, or 48% of their mean depth, and mostly too deep. It gave no value for 1 more, which may be the harder ones. The tests of the method as it's run here weren't blind: the calculation, and our rules for which values count, were refined after results on those cases had been seen, though nothing was fitted to them. With earlier builds and no larger supercell, a blind test missed our pass mark on 15 acceptors, whose depths were 0.20 eV from measured ones on average (75% of the mean depth), and mostly too large. Localised holes have come out as much as 0.8 eV too deep, which for Zn in Ga₂O₃ was 108% of the measured depth. Formation energies were checked only for 8 interstitial 3d metals in Si, and were 0.43 eV (16%) from measured ones on average, and mostly too low.", "formation_energies": "They are VASP's, all raised by 0.01 eV, which is our DFT code's difference from it on single points at a charge of −1, each with its own elements. That is because VASP's PAW files here are lighter."}, "values": {"host_band_gap_in_HSE06_eV": 2.5, "stable_charges": [0, -1], "further_charges_may_be_stable": true, "transition_levels": [{"charges": "0/-1", "rests_on": "the carrier's orbital in the distorted cell without it, which avoids self-interaction", "above_valence_band_eV": 0.86, "below_conduction_band_eV": 1.64, "kind": "hole localised at the defect"}], "formation_energy_with_fermi_level_at_valence_band_top_eV": {"+2": 1.41, "+1": 1.34, "0": 1.19, "-1": 2.04}, "formation_energy_with_fermi_level_in_mid_gap_eV": 0.8, "growth_for_these_energies": {"favours_the_defect": "most", "chemical_potentials_from_elements_at_0_K_eV": {"P": -0.4, "Se": -1.5}, "in_equilibrium_with": ["the phases into which the crystal would decompose, in its place", "solid Zn₃P₂ from the Materials Project", "solid ZnP₂ from the Materials Project", "solid ZnSe from the Materials Project"]}, "unpaired_electrons": {"0": 1, "-1": 0}}, "bader_charges": {"method": "Bader's partition of r²SCAN's density in our DFT code, on VASP's structures and spins, in units of e. They are usually much smaller than formal charges.", "by_the_cell's_charge": {"−1": {"guest": -1.21, "atom_that_it_replaces": -1.04, "nearest_neighbours": [{"element": "Mg", "count": 1, "mean_charge": 1.63, "in_the_perfect_crystal": 1.64}, {"element": "Zn", "count": 3, "mean_charge": 0.76, "in_the_perfect_crystal": 0.84}]}}}, "second_code": {"method": "Our DFT code repeated the stable states in r²SCAN as single points on VASP's structures and spins, with its own PAW files and its own energies of the elements. It then searched each for a lower electronic state, with the spin free and the atoms held. The structures, the band edges, any change in a larger supercell and any hydrogen-like estimate are taken from the first calculation, so those aren't checked. For a localised carrier only the closed shell at its structure was repeated, since its energy is taken from that.", "levels_above_valence_band": {"(0/−1)": {"VASP_eV": 0.86, "dft_eV": 0.85, "difference_as_percent_of_the_gap": -0.4}}, "formation_energy_from_the_elements_in_mid_gap": {"VASP_eV": 1.89, "dft_eV": 1.9, "difference_as_percent": 0.8}, "search_by_charge": {"−1": "It found no state more than 0.05 eV lower."}}}, "HSE06": {"method": {"name": "HSE06 supercell at one k-point, with the atoms relaxed from where r²SCAN left them after a search in PBEsol, and also from where the other hybrid did, and corrected for its size, with r²SCAN's changes of energy in a larger supercell of 128 atoms", "program": "Our DFT code, after the semilocal runs in VASP 6.6.1, with our own scripts for the search, the relaxations and the size correction", "known_error": "As it's run here, 22 levels of single acceptors were 0.12 eV from measured ones on average, or 29% of their mean depth. It gave no value for 2 more, which may be the harder ones. The tests of the method as it's run here weren't blind: the calculation, and our rules for which values count, were refined after results on those cases had been seen, though nothing was fitted to them. It usually binds a localised hole less deeply than the study in r²SCAN does."}, "values": {"host_band_gap_eV": 2.5, "stable_charges": [1, 0, -1], "further_charges_may_be_stable": true, "transition_levels": [{"charges": "+1/0", "above_valence_band_eV": 0.2, "below_conduction_band_eV": 2.3}, {"charges": "0/-1", "above_valence_band_eV": 0.69, "below_conduction_band_eV": 1.81}], "capture_of_a_carrier": {"charge_before": 0, "captures": "electron", "zero_phonon_line_eV": 1.81, "relaxation_energy_eV": 0.49, "mean_phonon_energy_meV": 33, "huang_rhys_factor": 14.8, "classical_barrier_to_nonradiative_capture_eV": 0.9, "emission_peak_if_radiative_eV": 1.32, "emission_width_at_300_K_eV": 0.4}}}, "DD-RSH-CAM": {"method": {"name": "DD-RSH-CAM supercell at one k-point, with the atoms relaxed from where r²SCAN left them after a search in PBEsol, and also from where the other hybrid did, and corrected for its size, with r²SCAN's changes of energy in a larger supercell of 128 atoms", "program": "Our DFT code, after the semilocal runs in VASP 6.6.1, with our own scripts for the search, the relaxations and the size correction", "known_error": "As it's run here, 20 levels of single acceptors were 0.53 eV from measured ones on average, or 122% of their mean depth, and mostly too deep. We count that as a miss. It gave no value for 4 more, which may be the harder ones. The tests of the method as it's run here weren't blind: the calculation, and our rules for which values count, were refined after results on those cases had been seen, though nothing was fitted to them. Localised holes have come out over 1 eV too deep, which for Li in MgO is over 150% of the measured depth."}, "values": {"host_band_gap_eV": 3.2, "stable_charges": [1, 0, -1], "further_charges_may_be_stable": true, "transition_levels": [{"charges": "+1/0", "above_valence_band_eV": 0.51, "below_conduction_band_eV": 2.69}, {"charges": "0/-1", "above_valence_band_eV": 1.02, "below_conduction_band_eV": 2.18}], "capture_of_a_carrier": {"charge_before": 0, "captures": "electron", "zero_phonon_line_eV": 2.18, "relaxation_energy_eV": 0.5, "mean_phonon_energy_meV": 33, "huang_rhys_factor": 15.2, "classical_barrier_to_nonradiative_capture_eV": 1.43, "emission_peak_if_radiative_eV": 1.69, "emission_width_at_300_K_eV": 0.4}}}}, "agreement": "The functionals r²SCAN, HSE06 and DD-RSH-CAM agree that this defect can turn negative (an acceptor level), but not on whether it can also turn positive (a donor level): in r²SCAN it is stable at a charge of 0 and −1; in HSE06 and DD-RSH-CAM at +1, 0 and −1. A level counts here however deep it is, and needn't dope the crystal. Further charges may be stable in each. Of the levels that can be compared, (+1/0) differs most: HSE06 and DD-RSH-CAM put it 8% and 16% of the way up their gaps, and differ by 8% of the gap. These results aren't independent: the hybrids start from r²SCAN's structures and spins, or from each other's, and try no other charge, and r²SCAN takes HSE06's band edges.", "formation_energy_from_the_elements_in_mid_gap": {"about": "The guest comes from its element at 0 K, and any atom that it replaces returns to its own, so no compound limits their chemical potentials. The Fermi level is in the middle of HSE06's gap, and each method has its own lowest charge there. The elements have r²SCAN's structures and magnetic orders in each method, but for weak moments and moves worth under 0.05 eV, and any change that r²SCAN found in a larger supercell is added in each. Unless it's noted otherwise, the r²SCAN and rev-vdW-DF2 values are VASP's, shifted by our DFT code's difference from it on single points in r²SCAN. The HSE06 value comes from the same code and supercells as its levels, with no dispersion forces. The rev-vdW-DF2 value comes from single points in VASP on r²SCAN's structures and spins, at each charge within 0.5 eV of the lowest in r²SCAN. HSE06's and rev-vdW-DF2's formation energies haven't been checked against measurements.", "r²SCAN": {"program": "VASP, shifted towards our DFT code", "charge": -1, "energy_eV": 1.9}, "HSE06": {"program": "our DFT code", "charge": -1, "energy_eV": 2.02, "by_charge_with_fermi_level_at_valence_band_top_eV": {"+1": 2.39, "0": 2.58, "−1": 3.27}}, "rev-vdW-DF2": {"program": "VASP, shifted towards our DFT code", "charge": -1, "energy_eV": 1.74}, "agreement": {"on_the_sign": "they agree", "spread_eV": 0.28, "spread_as_percent_of_the_mean_size": 15}}, "explaining_quantities": {"about": "These are for the first supercell, and the charges that came out stable, except those whose energy is only an estimate. Each functional relaxes from the last one's structure, and stops once it's predicted to gain under 8 meV more (16 in r²SCAN, after its first step), so distances may be a few hundredths of an Å off its own minimum, or still the last one's. One k-point can split bonds that should be equal, by as much as 6% for a soft centre in a narrow gap, and so a splitting of that size doesn't show a real distortion. A guest's move off its site may be false too. Orbitals are Kohn–Sham ones at the supercell's one k-point, which misses the band edges, and count from that functional's own valence-band top with no correction for the cell's charge, so they aren't transition levels. The nearest atoms needn't all be bonded.", "host_band_edges_on_r²SCAN's_structure_with_the_mean_potentials_aligned": {"r²SCAN": {"valence_band_top_eV": 0.0, "conduction_band_bottom_eV": 1.95}, "HSE06": {"valence_band_top_eV": -0.34, "conduction_band_bottom_eV": 2.16}}, "host_static_permittivity_in_r²SCAN_principal_values": [9.2, 9.2, 9.2], "r²SCAN": {"moments_and_shares": "within VASP's atomic spheres", "nearest_atoms_of_the_replaced_atom_Å": {"Zn": [2.45, 2.45, 2.45], "Mg": [2.52]}, "by_charge": {"0": {"nearest_atoms_Å": {"Zn": [2.31, 2.32, 2.32], "Mg": [2.6]}, "guest_off_its_site_Å": 0.14, "largest_move_of_a_host_atom_Å": 0.13, "percent_of_the_trapped_carrier_on_the_guest": 43}, "-1": {"no_atom_moved_in_this_functional": true, "nearest_atoms_Å": {"Zn": [2.28, 2.28, 2.28], "Mg": [2.41]}, "guest_off_its_site_Å": 0.04, "largest_move_of_a_host_atom_Å": 0.19, "the_cell's_moment_μB": 0, "highest_filled_orbital": {"eV": 0.25, "percent_on_the_guest": 27}, "lowest_empty_orbital": {"eV": 2.86, "percent_on_the_guest": 1}}}}, "HSE06": {"moments_and_shares": "Hirshfeld's and Voronoi's, in our DFT code", "nearest_atoms_of_the_replaced_atom_Å": {"Zn": [2.45, 2.45, 2.45], "Mg": [2.52]}, "by_charge": {"+1": {"nearest_atoms_Å": {"Zn": [2.34, 2.34], "Se": [2.38], "Mg": [2.45]}, "guest_off_its_site_Å": 0.83, "largest_move_of_a_host_atom_Å": 0.99, "the_cell's_moment_μB": 0, "highest_filled_orbital": {"eV": -0.02, "percent_on_the_guest": 26}, "lowest_empty_orbital": {"eV": 3.11, "percent_on_the_guest": 25}}, "0": {"nearest_atoms_Å": {"Zn": [2.33, 2.34, 2.34], "Mg": [2.62]}, "guest_off_its_site_Å": 0.16, "largest_move_of_a_host_atom_Å": 0.12, "the_cell's_moment_μB": 1, "moment_on_the_guest_μB": 0.54, "highest_filled_orbital": {"eV": -0.05, "percent_on_the_guest": 9}, "lowest_empty_orbital": {"eV": 0.94, "percent_on_the_guest": 47}}, "-1": {"no_atom_moved_in_this_functional": true, "nearest_atoms_Å": {"Zn": [2.28, 2.28, 2.28], "Mg": [2.41]}, "guest_off_its_site_Å": 0.04, "largest_move_of_a_host_atom_Å": 0.19, "the_cell's_moment_μB": 0, "highest_filled_orbital": {"eV": 0.24, "percent_on_the_guest": 32}, "lowest_empty_orbital": {"eV": 3.44, "percent_on_the_guest": 1}}}}, "DD-RSH-CAM": {"moments_and_shares": "Hirshfeld's and Voronoi's, in our DFT code", "nearest_atoms_of_the_replaced_atom_Å": {"Zn": [2.45, 2.46, 2.46], "Mg": [2.51]}, "by_charge": {"+3": {"is_settled": false, "nearest_atoms_Å": {"Se": [2.29, 2.34], "Zn": [2.39, 2.52]}, "guest_off_its_site_Å": 1.65, "largest_move_of_a_host_atom_Å": 0.89, "the_cell's_moment_μB": 0, "highest_filled_orbital": {"eV": -0.17, "percent_on_the_guest": 17}, "lowest_empty_orbital": {"eV": 3.1, "percent_on_the_guest": 23}}, "+1": {"nearest_atoms_Å": {"Zn": [2.36, 2.36], "Se": [2.37], "Mg": [2.44]}, "guest_off_its_site_Å": 0.81, "largest_move_of_a_host_atom_Å": 0.99, "the_cell's_moment_μB": 0, "highest_filled_orbital": {"eV": 0.03, "percent_on_the_guest": 31}, "lowest_empty_orbital": {"eV": 3.59, "percent_on_the_guest": 25}}, "0": {"nearest_atoms_Å": {"Zn": [2.35, 2.36, 2.37], "Mg": [2.63]}, "guest_off_its_site_Å": 0.17, "largest_move_of_a_host_atom_Å": 0.11, "the_cell's_moment_μB": 1, "moment_on_the_guest_μB": 0.58, "highest_filled_orbital": {"eV": -0.02, "percent_on_the_guest": 14}, "lowest_empty_orbital": {"eV": 1.52, "percent_on_the_guest": 50}}, "-1": {"nearest_atoms_Å": {"Zn": [2.3, 2.3, 2.3], "Mg": [2.41]}, "guest_off_its_site_Å": 0.04, "largest_move_of_a_host_atom_Å": 0.17, "the_cell's_moment_μB": 0, "highest_filled_orbital": {"eV": 0.34, "percent_on_the_guest": 37}, "lowest_empty_orbital": {"eV": 4.13, "percent_on_the_guest": 1}}}}}, "structure": {"host": {"relaxed_in": "r²SCAN", "relaxed_by": "our DFT code", "cell": {"a": 11.404}, "sites": [["Mg", "4a", 0, 0, 0], ["Zn", "4b", 0.5, 0.5, 0.5], ["Zn", "24g", 0.0001, 0.25, 0.25], ["Se", "16e", 0.128, 0.128, 0.128], ["Se", "16e", 0.6251, 0.6251, 0.6251]], "starting_structure": "an ordered model of a disordered alloy, made by putting other elements into a structure from the Materials Project or the Crystallography Open Database and relaxing it with the learned potential PET-OMat"}, "defect_in_r²SCAN": {"supercell_vectors_Å": [[0.0, 11.404, 0.0], [-11.404, 0.0, 0.0], [0.0, 0.0, 11.404]], "the_16_nearest_atoms_from_the_guest_by_charge_Å": {"0": [["Zn", 1.25, 1.25, -1.49], ["Zn", 1.23, -1.54, 1.23], ["Zn", -1.54, 1.23, 1.23], ["Mg", -1.52, -1.51, -1.48], ["Se", -0.11, 2.67, 2.68], ["Se", 2.67, -0.1, 2.68], ["Se", 2.69, 2.69, -0.09], ["Se", 2.73, -0.1, -2.96], ["Se", -0.1, 2.74, -2.96], ["Se", -0.1, -2.97, 2.75], ["Se", -2.98, -0.1, 2.75], ["Se", 2.74, -2.98, -0.09], ["Se", -2.99, 2.75, -0.09], ["Se", -0.06, -2.97, -2.95], ["Se", -2.98, -0.06, -2.95], ["Se", -2.97, -2.97, -0.05]], "-1": [["Zn", 1.32, -1.31, 1.31], ["Zn", 1.31, 1.32, -1.31], ["Zn", -1.32, 1.31, 1.31], ["Mg", -1.39, -1.39, -1.41], ["Se", 2.81, 0.02, 2.8], ["Se", 0.01, 2.81, 2.8], ["Se", 2.81, 2.82, 0.01], ["Se", 0.02, -2.84, 2.83], ["Se", -2.85, 0.02, 2.83], ["Se", 2.84, -2.85, 0.0], ["Se", 2.83, 0.01, -2.85], ["Se", -2.85, 2.84, 0.0], ["Se", 0.01, 2.84, -2.85], ["Se", -2.89, -2.88, 0.0], ["Se", 0.02, -2.9, -2.91], ["Se", -2.9, 0.02, -2.9]]}}}, "notes": {"on all the methods": ["Charges from +3 to −1 were calculated, in a supercell of 64 atoms whose images lie 11.4 Å apart. There, at one mean-value k-point, away from Γ, VASP relaxed 93 defect structures with PBEsol, and then, with r²SCAN, the best at each charge that the defect held. A relaxation stops, often at its first step in the second functional, once it is predicted to gain under 4 meV more in the first or 8 meV in the second (16 after its first step), and that gain is counted. One that runs out of steps may have up to 50 meV left. The size correction (after Kumagai and Oba) uses a static permittivity of 9.2. Of the structures in PBEsol, 40 began from random distortions on the reported site, at charges of +2, +1, 0 and −1, and eleven of these came to no usable end. Where PBEsol left other forms near the best there, the lowest few were relaxed in r²SCAN too. Last, five in PBEsol began from the best structure of a nearby charge. That stage found no clearly lower state that is counted. Each of two sites of Se had its own search through the charges. The numbers here are for the site Se1, on which the defect costs least in r²SCAN, to within 0.05 eV, at a charge of 0.", "The levels on the other site are only for information, and are from r²SCAN's energies in the first supercell, counted from HSE06's valence-band top. On Se2 it costs 0.28 eV less in mid-gap, and has (+1/−1) at 0.36 eV.", "Only the nearest neighbours are listed, so longer bonds may be left out.", "An element's sites are numbered in the order in which the structure lists them.", "Every value leaves out spin–orbit coupling, which in r²SCAN narrows the host's gap by 0.12 eV (6%).", "The host was relaxed with its symmetry kept. On a coarser k-mesh that both codes took, VASP's gap with the supercell's PAW files differs from our DFT code's in HSE06 by −0.019 eV (−0.7%), and in DD-RSH-CAM by −0.023 eV (−0.7%).", "DD-RSH-CAM's share of exact exchange comes from the electronic permittivity in r²SCAN, and wasn't made self-consistent. Fitted to the screening in the random-phase approximation on r²SCAN's bands, its inverse range is 1.22 Å⁻¹.", "The search can still miss a lower structure. In 91 settled defects of a random sample, twelve further random starting structures at each charge that they held lowered the least energy at some Fermi level by over 0.1 eV in 11, in r²SCAN's first supercell. The median of those falls was 0.4 eV (17% of the gap), and the largest 1.9 eV. Counting unstable charges too, 27 of 424 states fell by over 0.1 eV. This record's values include no such further random structures.", "To scale any error here, 0.1 eV is 4% of this crystal's gap in HSE06. The tests and other runs of ours that the methods' notes cite mostly used earlier builds of the programs."], "on r²SCAN": ["Aligned by the mean electrostatic potential, HSE06's valence-band top lies 0.34 eV below r²SCAN's, and its conduction-band bottom 0.20 eV above r²SCAN's, whose gap is 1.95 eV with the supercell's settings. Unless it is said below, a deep level stays put while those edges move, so its depth changes by that edge's shift.", "With r²SCAN, VASP also relaxed the states that are stable or nearly so in a larger supercell, of 128 atoms whose images lie 16.1 Å apart, and corrected them likewise. That changed their energies by +0.10 eV at +2, +0.07 eV at +1, +0.09 eV at 0, +0.04 eV at 0 with the hole trapped and +0.04 eV at −1. The results include those changes, while the structures are the first cell's. Any other charge takes the change of the nearest one that was repeated without a trapped carrier. Counting from the valence-band top, the first cell alone gave (0/−1) at 0.86 eV.", "At the level (0/−1) the hole is localised on a single P (one with 1 Mg and 3 Zn neighbours). Its energy is taken from the orbital that it empties, in the distorted cell with that orbital filled, since r²SCAN would spread it out, and moves with the valence-band top from r²SCAN to HSE06. It isn't known whether the defect can turn positive, since no starting structure put a second hole into the first one's distortion.", "At a charge of −1, it has 3 Zn at 2.28 Å and 1 Mg at 2.41 Å, where Se had 3 Zn at 2.45 Å and 1 Mg at 2.53 Å. At a charge of 0 the defect has the localised hole. 43% of its orbital is on one P, with 15% in all on two Se nearby. The P's 3 bonds to Zn, of 2.28 Å, lengthen by 0.04 Å, and its bond to Mg, of 2.41 Å, lengthens by 0.19 Å. The P moves 0.21 Å relative to those neighbours.", "At a charge of +1 it or the atoms near it can rearrange, but the best such structure that was found misses being stable by 0.15 eV where it comes nearest: it has 2 Zn at 2.32 Å, 1 Se at 2.42 Å and 1 Mg at 2.45 Å, where Se had 3 Zn at 2.45 Å and 1 Mg at 2.53 Å (of which 1 Zn is now 3.62 Å away), and lies 0.8 Å off the site, and one Se atom has moved 1.0 Å towards the defect's site.", "These energies put the crystal 8 meV per atom above its competing phases of other formulas, which is within the functional's error, so it is taken as level with them, which narrows the chemical potentials' range or fixes them.", "The following capture's numbers are only for information, and aren't settled, since the carrier is loosely trapped, and in an earlier test in GaN such a one's emission came out 0.8 eV too low, or 23% of its gap. At a charge of 0 the defect can capture an electron from the conduction-band bottom, which frees 1.64 eV. The atoms then move, by 2.6 amu^½ Å in mass-weighted distance, and give 0.42 eV to phonons, so the emission peaks at 1.22 eV. That relaxation includes its change of +0.06 eV from the first supercell to the larger one in r²SCAN. Of the first supercell's 0.36 eV, 0.08 eV is the correction for the cell's size, mostly for the ions' polarisation beyond it. The motion and its forces are only those within the cell. By the forces that set off that motion, the phonons' mean energy is 33 meV, and so the Huang–Rhys factor is 13. That makes the band 0.28 eV wide at half its height in the cold, and 0.37 eV at 300 K. The two states' parabolas cross 0.90 eV up, which is the classical barrier to capture without light. Any error in HSE06's gap passes into these energies.", "With the Fermi level at the valence-band top, the formation energy is 2.49 eV at a charge of +3. By these runs that charge is never stable, and in a larger cell the defect may not keep it.", "With the Fermi level less than 0.45 eV below the conduction-band bottom its energy is below zero, so it would form until it had pushed the Fermi level back.", "In GaN, two holes that spread as far over their neighbours as this one still came out about 0.2 eV too deep, or 6% of its gap, in the larger supercell. HSE06 often makes so wide a gap too narrow, by a few tenths of an eV or, in the widest, by over 2 eV, so levels may lie further from one edge or both than is given, and one just inside the true gap may be missed. The edges' error also passes into the formation energies of charged states, and of those with a shallow or localised carrier.", "The chemical potentials rest on energies at 0 K in r²SCAN, by our DFT code, of the elements, the host and any competing phases, each relaxed within its symmetry and searched for lower magnetic states in small cells. Those phases were picked from lists of known and predicted crystals by earlier calculations and learned potentials' estimates, so one may have been missed. Unmeasured cells that seem to be only the host with a little of the guest weren't counted."], "on HSE06": ["Our DFT code then relaxed the perfect cell and seven of the defect's structures in HSE06, on the same lattice. The perfect cell's atoms hardly moved. The valence-band top and the gap of 2.50 eV are HSE06's by our DFT code for the crystal's own cell, whose atoms were relaxed likewise, but on a k-mesh and with its symmetry kept. That hardly changed the gap.", "At each structure's end our DFT code searched for a lower electronic state, with the net spin free. The atoms were held in that search, so it can miss a state that is lower only once they have moved. For the states that count it found none more than 0.03 eV lower.", "At a charge of +3 the defect was also relaxed from the structure and spin that it has in DD-RSH-CAM, which gave no clearly lower state that it holds tightly.", "With r²SCAN, VASP also relaxed the states that are stable or nearly so in a larger supercell, of 128 atoms whose images lie 16.1 Å apart, and corrected them likewise. That changed their energies by +0.10 eV at +2, +0.07 eV at +1, +0.04 eV at 0 and +0.04 eV at −1. HSE06 wasn't run in that cell, and its energies at those charges are given the same changes. Any other charge takes the change of the nearest one that was repeated without a trapped carrier. Where its own hole is spread and not trapped, that state takes the change of the one without it.", "As the Fermi level rises through the gap, the defect's charge goes from +1 to 0, then −1. (+1/0) lies 0.20 eV above the valence-band top and 2.30 eV below the conduction-band bottom. (0/−1) lies 0.69 eV above the valence-band top and 1.81 eV below the conduction-band bottom.", "Counting from the valence-band top, the study from r²SCAN's energies, in the same gap, has (0/−1) at 0.86 eV. That study's energy at a charge of 0 isn't plain r²SCAN's, whose self-interaction tends to spread a carrier. The trapped hole's energy is taken from its orbital, as calculated in the same structure without that carrier.", "At a charge of −1, it has 3 Zn at 2.28 Å and 1 Mg at 2.41 Å, where Se had 3 Zn at 2.45 Å and 1 Mg at 2.53 Å. At a charge of 0, with one unpaired electron and 53% of the atoms' spin on one P, it has 3 Zn at 2.34 Å and 1 Mg at 2.62 Å, where Se had 3 Zn at 2.45 Å and 1 Mg at 2.53 Å. At a charge of +1, it has 2 Zn at 2.34 Å, 1 Se at 2.38 Å and 1 Mg at 2.45 Å, where Se had 3 Zn at 2.45 Å and 1 Mg at 2.53 Å (of which 1 Zn is now 3.63 Å away), and lies 0.8 Å off the site, and one Se atom has moved 1.0 Å towards the defect's site.", "At a charge of +3 it can rearrange, but the best such structure that was found misses being stable by 0.19 eV where it comes nearest: it has 2 Se at 2.32 Å and 2 Zn at 2.36 to 2.50 Å, where Se had 3 Zn at 2.45 Å and 1 Mg at 2.53 Å (of which 1 Mg is now 3.35 Å away and 1 Zn is now 4.63 Å away), and lies 1.7 Å off the site, and one Se atom has moved 0.8 Å towards the defect's site.", "The defect's own relaxation in HSE06 gained 0.91 eV at +3, 0.04 eV at +2, 0.01 eV at +1, 0.02 eV at 0 and 0.00 eV at −1. With self-interaction taken out, the study in r²SCAN traps a hole 0.86 eV from the valence-band top, at a charge of 0. Methods can differ by half an eV or more on such a carrier, even on one structure.", "At a charge of 0 the defect can capture an electron from the conduction-band bottom, which frees 1.81 eV. The atoms then move, by 2.7 amu^½ Å in mass-weighted distance, and give 0.49 eV to phonons, so the emission peaks at 1.32 eV. That relaxation includes its change of +0.06 eV from the first supercell to the larger one in r²SCAN. Of the first supercell's 0.43 eV, 0.09 eV is the correction for the cell's size, mostly for the ions' polarisation beyond it. The motion and its forces are only those within the cell. By the forces that set off that motion, the phonons' mean energy is 33 meV, and so the Huang–Rhys factor is 15. That makes the band 0.30 eV wide at half its height in the cold, and 0.40 eV at 300 K. The two states' parabolas cross 0.90 eV up, which is the classical barrier to capture without light. Any error in HSE06's gap passes into these energies. Stiff modes rule the phonons' mean energy, so the Huang–Rhys factor is a lower bound. This hybrid's light, as it's calculated here, wasn't checked against measurement.", "No starting structure put a second hole into the first one's distortion, so a state with two may lie lower than any here, which would deepen its level or add one.", "HSE06 often makes so wide a gap too narrow, by a few tenths of an eV or, in the widest, by over 2 eV, so levels may lie further from one edge or both than is given, and one just inside the true gap may be missed."], "on DD-RSH-CAM": ["Our DFT code then relaxed the perfect cell and seven of the defect's structures in DD-RSH-CAM, on the same lattice. The perfect cell's atoms moved by up to 0.01 Å, which gained 0.02 eV, and the defect's structures were given the same moves beforehand. The valence-band top and the gap of 3.20 eV are DD-RSH-CAM's by our DFT code for the crystal's own cell, whose atoms were relaxed likewise, but on a k-mesh and with its symmetry kept. That hardly changed the gap. DD-RSH-CAM's share of exact exchange falls from 100% at short range to 16% at long range, which is the inverse of the crystal's electronic permittivity, and is half way between at 0.4 Å.", "A charge of +3 isn't counted, since its last carriers may belong to the host, and stay near the defect only in so small a cell. But it may be a real state of the defect.", "At each structure's end our DFT code searched for a lower electronic state, with the net spin free. The atoms were held in that search, so it can miss a state that is lower only once they have moved. For the states that count it found none more than 0.03 eV lower.", "At a charge of +3 the defect was also relaxed from the structure and spin that it has in HSE06, which gave no clearly lower state that it holds tightly.", "With r²SCAN, VASP also relaxed the states that are stable or nearly so in a larger supercell, of 128 atoms whose images lie 16.1 Å apart, and corrected them likewise. That changed their energies by +0.10 eV at +2, +0.07 eV at +1, +0.04 eV at 0 and +0.04 eV at −1. DD-RSH-CAM wasn't run in that cell, and its energies at those charges are given the same changes. Any other charge takes the change of the nearest one that was repeated without a trapped carrier. Where its own hole is spread and not trapped, that state takes the change of the one without it.", "As the Fermi level rises through the gap, the defect's charge seems to go from +3 to +1, then 0, then −1. (+3/+1) isn't settled, and came out 0.22 eV above the valence-band top and 2.98 eV below the conduction-band bottom. It takes more than one electron at once, but there the charge +2 lies 0.06 eV higher, so near that a negative U isn't shown. (+1/0) lies 0.51 eV above the valence-band top and 2.69 eV below the conduction-band bottom. (0/−1) lies 1.02 eV above the valence-band top and 2.18 eV below the conduction-band bottom.", "Counting from the valence-band top, the study from r²SCAN's energies, in HSE06's gap of 2.5 eV, has (0/−1) at 0.86 eV. That puts (0/−1) 1.64 eV below HSE06's conduction-band bottom. That study's energy at a charge of 0 isn't plain r²SCAN's, whose self-interaction tends to spread a carrier. The trapped hole's energy is taken from its orbital, as calculated in the same structure without that carrier.", "At a charge of −1, it has 3 Zn at 2.30 Å and 1 Mg at 2.41 Å, where Se had 3 Zn at 2.46 Å and 1 Mg at 2.52 Å. At a charge of 0, with one unpaired electron and 57% of the atoms' spin on one P, it has 3 Zn at 2.36 Å and 1 Mg at 2.63 Å, where Se had 3 Zn at 2.46 Å and 1 Mg at 2.52 Å. At a charge of +1, it has 2 Zn at 2.36 Å, 1 Se at 2.37 Å and 1 Mg at 2.44 Å, where Se had 3 Zn at 2.46 Å and 1 Mg at 2.52 Å (of which 1 Zn is now 3.58 Å away), and lies 0.8 Å off the site, and one Se atom has moved 1.0 Å towards the defect's site. At a charge of +3, it has 2 Se at 2.29 to 2.34 Å and 2 Zn at 2.39 to 2.52 Å, where Se had 3 Zn at 2.46 Å and 1 Mg at 2.52 Å (of which 1 Mg is now 3.49 Å away and 1 Zn is now 4.60 Å away), and lies 1.6 Å off the site, and one Mg atom has moved 0.9 Å away from the defect's site.", "The defect's own relaxation in DD-RSH-CAM gained 1.12 eV at +3, 0.05 eV at +2, 0.02 eV at +1, 0.04 eV at 0 and 0.00 eV at −1. With self-interaction taken out, the study in r²SCAN traps a hole 0.86 eV from the valence-band top, at a charge of 0. Methods can differ by half an eV or more on such a carrier, even on one structure.", "At a charge of 0 the defect can capture an electron from the conduction-band bottom, which frees 2.18 eV. The atoms then move, by 2.9 amu^½ Å in mass-weighted distance, and give 0.50 eV to phonons, so the emission peaks at 1.69 eV. Of that relaxation, 0.10 eV is the correction for the cell's size, mostly for the ions' polarisation beyond it. The motion and its forces are only those within the cell. By the forces that set off that motion, the phonons' mean energy is 33 meV, and so the Huang–Rhys factor is 15. That makes the band 0.30 eV wide at half its height in the cold, and 0.40 eV at 300 K. The two states' parabolas cross 1.4 eV up, which is the classical barrier to capture without light. Any error in DD-RSH-CAM's gap passes into these energies. Stiff modes rule the phonons' mean energy, so the Huang–Rhys factor is a lower bound. This hybrid's light, as it's calculated here, wasn't checked against measurement.", "That near the valence-band top, and at so high a charge, (+3/+1) may not lie in the gap at all, given the error of the correction for the cell's size.", "No starting structure put a second hole into the first one's distortion, so a state with two may lie lower than any here, which would deepen its level or add one."]}, "run_times": ["HSE06 single point, with a search for lower states, in our DFT code, 2 runs (64 atoms): 111 to 235 s each on 8 vCPUs (AMD EPYC, Intel Xeon).", "HSE06 relaxation, with a search for lower states, in our DFT code, 9 runs (64 atoms): 91 to 875 s each on 8 vCPUs (AMD EPYC, Intel Xeon).", "HSE06 band edges of the host in our DFT code (16 atoms): 20 s on 16 vCPUs (AMD EPYC).", "HSE06 relaxation of the host's own cell in our DFT code (16 atoms): 105 s on 8 vCPUs (Intel Xeon).", "HSE06 band edges of the host in our DFT code (16 atoms): 64 s on 8 vCPUs (AMD EPYC).", "DD-RSH-CAM single point, with a search for lower states, in our DFT code, 2 runs (64 atoms): 182 to 280 s each on 8 vCPUs (AMD EPYC, Intel Xeon).", "DD-RSH-CAM relaxation, with a search for lower states, in our DFT code, 9 runs (64 atoms): 210 to 1,414 s each on 8 vCPUs (AMD EPYC, Intel Xeon).", "DD-RSH-CAM band edges of the host in our DFT code (16 atoms): 48 s on 16 vCPUs (AMD EPYC).", "DD-RSH-CAM relaxation of the host's own cell in our DFT code (16 atoms): 224 s on 8 vCPUs (Intel Xeon).", "DD-RSH-CAM band edges of the host in our DFT code (16 atoms): 260 s on 8 vCPUs (Intel Xeon).", "HSE06 single point of a reference in our DFT code, 2 runs (3 to 4 atoms): 9 to 17 s each on 8 vCPUs (AMD EPYC).", "r²SCAN single point, with a search for lower states, in our DFT code, 3 runs (64 atoms): 57 to 202 s each on 8 vCPUs (AMD EPYC, Intel Xeon).", "r²SCAN single point of a reference in our DFT code, 2 runs (3 to 4 atoms): 3 to 4 s each on 8 vCPUs (AMD EPYC)."]}